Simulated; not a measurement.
{"formula": "Ba3Au4In4", "space_group": "I-43m", "property": "plasma frequency and Fermi velocity", "method": {"name": "r²SCAN", "program": "The DFT code and BoltzTraP2 26.3.1", "known_error": "In our tests on 28 metals, its plasma frequencies missed the measured ones by 13% in the median and were mostly too high, most of all in the magnets Fe and FeSn, at 1.7 and 2.6 times the measured."}, "notes": ["BoltzTraP2 interpolated the bands from 413 irreducible k-points. The sums over the Fermi surface are at 300 K, without spin–orbit coupling. The plasma frequency is Drude's, unscreened. All electrons are taken to have one mean free path λ, which isn't calculated. Correlations that make electrons heavier are left out."], "structure": {"cell": {"a": 8.666}, "sites": [["Ba", "6b", 0, 0.5, 0.5], ["Au", "8c", 0.1787, 0.1787, 0.1787], ["In", "8c", 0.3573, 0.3573, 0.3573]], "relaxed_in": "r²SCAN", "starting_structure": "a calculated one from the Alexandria database"}, "values": {"plasma_frequency_eV": 2.91, "rms_fermi_velocity_1e5_m_per_s": 3.05, "resistivity_times_mean_free_path_1e-16_ohm_m2": 20.7}, "ground_state": {"method": "r²SCAN", "program": "dft", "energy_above_hull_meV_per_atom": 82, "magnetic_order": "none"}, "notes_on_the_results": {"notes": ["On their own k-mesh, these sums have 1.03 states per eV and atom at the Fermi level.", "The remaining notes are on the crystal's structure and ground state.", "Another structure of this formula, one from Alexandria in space group Immm, lies 68 meV per atom below the crystal."]}, "run_times": {"this_property": ["r²SCAN single point with band energies, 2 runs (11 atoms, 6×6×6 k-mesh): 49 s (bands at 16 k-points) and 68 s (bands at 35 k-points) on 4 vCPUs (Intel Xeon).", "r²SCAN single point with band energies, 7 runs (11 atoms, 6×6×6 k-mesh): from 18 s (bands at 72 k-points) to 92 s (bands at 320 k-points) on 16 vCPUs (Intel Xeon), summing to 6.9 min.", "BoltzTraP2, band interpolation and Boltzmann transport, 5 runs (11 atoms, 6 bands): from 2 s (16 irreducible k-points) to 5 s (413 irreducible k-points) on 4 vCPUs (AMD EPYC), summing to 19 s.", "Together these used 2.0 vCPU-hours."]}}